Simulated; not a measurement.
{"material": "amorphous SiO₂/largely crystalline HfO₂ with an oxide layer of 50% Ba and 50% Rb", "family": "dipole layers between amorphous silica and largely crystalline hafnia", "design": {"dopant": "Ba", "codopant": "Rb", "share": 50}, "added_cations_1e14_per_cm2": {"Ba": 3.63, "Rb": 3.63}, "method": "Learned potentials made this structure. NEP89 quenched the two films, and PET-MAD relaxed them, and then, with every mass set to 25 u, melted the middle of the stack at 5000 K, held it at 3200 K for 4.5 ps, cooled it to 1400 K in 9 ps and then to 100 K, and relaxed it. r²SCAN at 500 eV (PAW, Γ point, dipole correction) then relaxed it for up to 12 steps, towards 0.12 eV/Å. Atoms tagged 0 stayed where the potentials put them, and those tagged 2 moved as one body. The undoped stacks' and crystalline oxides' values were calculated beforehand in the DFT code, with the same PAW files. A threshold shift is the vacuum step of a blank, which is the same stack with a layer of HfO₂, less this stack's.", "check_against_measurements": "This method missed its check: for six elements, differences between mean shifts were 0.32 V off, where 0.25 was allowed and predicting no change gives 0.44. That supports a large change's direction, and not its size. The other quantities are unchecked. No measured shift was compared for Ba. No measured shift was compared for Rb.", "limits": "There is no silicon channel, gate metal or fixed charge, and the layer was put at the interface by hand. The potentials have no explicit long-range electrostatics. PET-MAD's energies favour large dipoles more than r²SCAN's do, so it probably exaggerates differences between layers. The slab's free faces can set its gap. The melt's height is fixed by an assumed volume for each oxide, which the added thickness mostly repeats.", "note": "This is one small glass. Its step scatters from glass to glass by 0.6 to 1.2 V, depending on the layer, so only the mean of many is a prediction. A state's shares are as the DFT code divides it among the atoms, and another division would give other shares.", "zero_of_the_shifts": "The blank only adds HfO₂ to HfO₂, which should shift nothing, yet its vacuum step lies 0.26 ± 0.05 V from that of the stack with no layer, for an unknown cause. So the zero of these shifts is unsure by about that much, and those from the blank were mostly more negative than the measured ones.", "threshold_shift_of_all_cells_V": {"mean": -1.64, "standard_error": 0.106, "cells": 126, "mean_from_the_stack_with_no_layer": -1.378}, "r2SCAN": {"vacuum_step_hafnia_less_silica_eV": -0.321, "slab_gap_eV": 4.112, "highest_filled_state_shares": {"O": 0.95, "Si": 0.02, "Hf": 0.01, "Rb": 0.01, "Ba": 0.01}, "lowest_empty_state_shares": {"O": 0.39, "Si": 0.0, "Hf": 0.61, "Rb": 0.0, "Ba": 0.0}, "threshold_shift_V": -1.585, "largest_force_left_eV_per_angstrom": 0.09, "dopants": {"Ba": {"effective_coordination_number": 4.77, "oxygen_bond_angstrom": 2.621, "share_of_its_oxygens_on_Si": 0.55, "share_of_its_oxygens_on_Hf": 0.45}, "Rb": {"effective_coordination_number": 4.9, "oxygen_bond_angstrom": 2.855, "share_of_its_oxygens_on_Si": 0.71, "share_of_its_oxygens_on_Hf": 0.36}}, "Si_O_Si_bridges": 45, "oxygens_on_one_Si": 7, "O_O_bonds": 0}, "structure_from_the_learned_potentials": {"cell_angstrom": [10.5, 10.5, 30.0], "elements": "O O O O O Si O Si O O O O Si O Si O Si O Si O O O O Si O Si Si Si O Si O O O Si O Si Si O Si Si O O Si O O Si O Si O O O O O O O Si Si O O O O Si O O O O O O Si O O Si O Hf O O O O Hf Hf O O Hf O O Hf O O Hf O Hf O O O O O Hf O Hf O O O O O O O Hf O O O Hf Hf Hf O O Hf O Hf Hf O O O Hf Hf Hf O O O O O O Hf Hf Hf O O Hf O O O O O O Hf O Rb O Ba Rb Ba O O Rb O Ba Ba Rb O", "tags": "00010111010101100110000000010110111000000010110111001100010111111011110112222121121122112121222212112222122121122112121222111122211211121111121211111111111111", "positions_angstrom": [[1.98, 3.914, 8.186], [7.871, 2.614, 8.303], [5.545, 5.747, 6.808], [5.428, 8.055, 10.798], [4.013, 0.08, 6.227], [0.284, 0.345, 11.861], [3.318, 5.747, 9.98], [9.563, 2.512, 13.896], [9.98, 6.447, 5.426], [6.981, 5.378, 12.382], [4.756, 4.007, 8.575], [7.25, 10.287, 12.508], [0.583, 4.335, 8.915], [7.26, 9.692, 9.894], [2.429, 8.767, 12.133], [0.914, 9.46, 9.165], [7.845, 2.907, 6.688], [0.064, 3.163, 14.962], [2.096, 10.47, 9.772], [8.814, 4.104, 6.167], [8.344, 1.584, 5.853], [6.611, 7.559, 8.485], [1.002, 4.284, 5.772], [5.262, 9.753, 6.844], [1.362, 9.98, 6.651], [8.335, 0.04, 6.375], [10.143, 5.045, 6.266], [7.953, 0.075, 11.079], [5.351, 8.254, 6.22], [5.95, 6.654, 11.768], [9.505, 10.054, 11.186], [2.798, 0.661, 8.479], [8.779, 3.616, 13.003], [7.378, 8.987, 13.637], [1.094, 9.655, 12.588], [9.176, 7.733, 6.064], [5.084, 4.227, 7.006], [10.095, 8.07, 7.361], [2.203, 3.553, 6.598], [0.196, 9.522, 7.716], [6.27, 3.27, 6.438], [4.989, 9.603, 8.43], [3.978, 4.635, 12.713], [9.394, 0.018, 7.63], [8.184, 1.628, 10.644], [4.664, 4.796, 10.006], [2.123, 1.965, 6.292], [2.117, 5.848, 11.055], [6.515, 9.308, 15.02], [5.917, 5.746, 10.282], [6.756, 10.362, 6.715], [8.835, 9.25, 5.446], [1.756, 7.396, 11.427], [3.27, 8.594, 13.433], [10.26, 2.956, 9.088], [2.582, 0.539, 6.88], [6.294, 7.138, 6.937], [2.999, 9.609, 10.794], [7.734, 7.048, 6.256], [4.608, 6.161, 12.591], [8.448, 4.218, 10.451], [8.443, 4.84, 12.005], [9.502, 6.01, 12.115], [8.468, 1.652, 14.689], [1.216, 0.99, 10.683], [10.331, 5.324, 7.868], [4.45, 3.822, 11.318], [0.827, 5.249, 10.218], [8.697, 2.834, 9.667], [4.254, 3.921, 14.078], [3.7, 4.014, 6.189], [5.97, 8.73, 9.467], [3.758, 2.529, 18.66], [1.81, 7.357, 23.047], [5.307, 0.674, 24.574], [0.059, 0.987, 22.748], [5.306, 3.481, 24.512], [8.936, 10.066, 20.749], [8.81, 2.107, 23.042], [6.629, 9.412, 17.091], [0.094, 7.163, 18.96], [1.807, 0.674, 24.569], [3.372, 3.558, 20.273], [5.102, 0.118, 17.268], [5.311, 8.734, 24.52], [5.311, 7.358, 23.051], [7.065, 2.421, 18.795], [6.897, 10.347, 19.198], [3.56, 10.023, 24.146], [1.822, 7.5, 20.908], [0.061, 10.025, 24.144], [8.759, 2.262, 20.909], [3.559, 0.988, 22.754], [8.81, 5.922, 24.572], [5.305, 5.92, 24.574], [7.064, 8.766, 22.569], [0.096, 8.819, 20.318], [0.059, 6.24, 22.752], [8.875, 0.67, 19.016], [2.178, 6.34, 17.004], [1.808, 5.921, 24.567], [3.559, 6.241, 22.752], [1.806, 3.481, 24.507], [7.059, 6.242, 22.759], [8.702, 5.734, 17.09], [3.553, 3.511, 22.557], [0.057, 4.77, 24.136], [10.202, 9.791, 18.558], [0.059, 8.761, 22.566], [1.512, 4.525, 19.584], [0.079, 3.245, 20.303], [3.556, 4.771, 24.138], [5.308, 2.106, 23.045], [1.648, 10.066, 20.441], [3.905, 5.411, 19.497], [7.061, 10.024, 24.15], [9.087, 4.644, 19.982], [1.808, 2.106, 23.038], [7.262, 8.906, 20.547], [1.813, 8.732, 24.516], [8.808, 3.482, 24.51], [0.054, 3.512, 22.553], [2.013, 6.406, 18.919], [5.31, 6.798, 18.988], [8.717, 6.334, 18.896], [8.756, 7.515, 20.892], [7.058, 3.515, 22.559], [7.06, 0.992, 22.76], [8.811, 8.733, 24.524], [5.325, 2.744, 20.796], [8.892, 8.756, 14.076], [7.058, 4.772, 24.143], [7.224, 3.623, 20.389], [3.305, 9.118, 20.536], [5.508, 7.545, 17.109], [8.814, 0.675, 24.571], [5.295, 1.276, 18.972], [1.833, 2.385, 20.949], [4.609, 0.062, 20.326], [5.423, 7.777, 20.792], [3.473, 7.98, 18.864], [3.568, 8.764, 22.564], [7.318, 7.908, 18.728], [8.811, 7.36, 23.052], [6.733, 7.73, 12.841], [0.143, 6.099, 14.611], [10.391, 1.471, 12.903], [3.436, 8.3, 15.964], [5.662, 1.556, 13.943], [8.634, 3.262, 16.775], [8.188, 0.196, 17.096], [6.707, 5.358, 19.412], [6.459, 5.869, 15.051], [10.151, 2.226, 18.648], [9.573, 7.459, 10.258], [10.08, 10.278, 15.554], [2.512, 3.563, 16.267], [2.364, 4.978, 12.396]]}, "structure_after_r2SCAN": {"cell_angstrom": [10.5, 10.5, 30.0], "elements": "O O O O O Si O Si O O O O Si O Si O Si O Si O O O O Si O Si Si Si O Si O O O Si O Si Si O Si Si O O Si O O Si O Si O O O O O O O Si Si O O O O Si O O O O O O Si O O Si O Hf O O O O Hf Hf O O Hf O O Hf O O Hf O Hf O O O O O Hf O Hf O O O O O O O Hf O O O Hf Hf Hf O O Hf O Hf Hf O O O Hf Hf Hf O O O O O O Hf Hf Hf O O Hf O O O O O O Hf O Rb O Ba Rb Ba O O Rb O Ba Ba Rb O", "tags": "00010111010101100110000000010110111000000010110111001100010111111011110112222121121122112121222212112222122121122112121222111122211211121111121211111111111111", "positions_angstrom": [[1.98, 3.914, 8.186], [7.871, 2.614, 8.303], [5.545, 5.747, 6.808], [5.383, 8.057, 10.757], [4.013, 0.08, 6.227], [0.303, 0.337, 11.856], [3.31, 5.749, 9.953], [9.544, 2.543, 13.796], [9.98, 6.447, 5.426], [6.94, 5.324, 12.314], [4.756, 4.007, 8.575], [7.242, 10.309, 12.43], [0.583, 4.335, 8.915], [7.274, 9.693, 9.856], [2.446, 8.754, 12.07], [0.914, 9.46, 9.165], [7.845, 2.907, 6.688], [-0.049, 3.374, 14.807], [2.092, 10.474, 9.764], [8.814, 4.104, 6.167], [8.344, 1.584, 5.853], [6.611, 7.559, 8.485], [1.002, 4.284, 5.772], [5.262, 9.753, 6.844], [1.362, 9.98, 6.651], [8.335, 0.04, 6.375], [10.143, 5.045, 6.266], [7.968, 0.102, 11.021], [5.351, 8.254, 6.22], [5.969, 6.653, 11.682], [9.518, 10.09, 11.145], [2.798, 0.661, 8.479], [8.705, 3.465, 12.768], [7.406, 8.984, 13.493], [1.106, 9.62, 12.542], [9.176, 7.733, 6.064], [5.084, 4.227, 7.006], [10.095, 8.07, 7.361], [2.203, 3.553, 6.598], [0.196, 9.522, 7.716], [6.27, 3.27, 6.438], [4.989, 9.603, 8.43], [4.014, 4.659, 12.672], [9.394, 0.018, 7.63], [8.179, 1.654, 10.61], [4.66, 4.809, 9.981], [2.123, 1.965, 6.292], [2.117, 5.841, 11.039], [6.453, 9.22, 14.811], [5.918, 5.764, 10.207], [6.756, 10.362, 6.715], [8.835, 9.25, 5.446], [1.75, 7.389, 11.389], [3.332, 8.598, 13.337], [10.26, 2.956, 9.088], [2.582, 0.539, 6.88], [6.294, 7.138, 6.937], [3.013, 9.603, 10.749], [7.734, 7.048, 6.256], [4.626, 6.191, 12.522], [8.423, 4.282, 10.338], [8.402, 4.801, 11.929], [9.479, 5.946, 12.107], [8.474, 1.683, 14.618], [1.238, 1.0, 10.687], [10.331, 5.324, 7.868], [4.471, 3.835, 11.285], [0.822, 5.236, 10.224], [8.698, 2.859, 9.648], [4.32, 3.951, 14.032], [3.7, 4.014, 6.189], [5.971, 8.736, 9.454], [3.48, 2.563, 18.328], [1.522, 7.387, 22.735], [5.019, 0.704, 24.263], [-0.229, 1.018, 22.436], [5.018, 3.512, 24.201], [8.648, 10.089, 20.462], [8.522, 2.137, 22.73], [6.394, 9.412, 16.85], [-0.2, 7.183, 18.718], [1.519, 0.705, 24.258], [3.091, 3.568, 19.954], [4.852, 0.14, 16.942], [5.023, 8.765, 24.209], [5.022, 7.388, 22.74], [6.792, 2.464, 18.463], [6.598, 10.401, 18.936], [3.272, 10.053, 23.834], [1.54, 7.526, 20.611], [-0.227, 10.055, 23.832], [8.472, 2.286, 20.59], [3.271, 1.019, 22.443], [8.522, 5.952, 24.26], [5.017, 5.951, 24.263], [6.775, 8.796, 22.258], [-0.183, 8.858, 20.03], [-0.229, 6.271, 22.441], [8.579, 0.714, 18.755], [1.85, 6.428, 16.746], [1.52, 5.951, 24.256], [3.271, 6.272, 22.44], [1.518, 3.512, 24.196], [6.771, 6.272, 22.448], [8.423, 5.887, 16.798], [3.265, 3.541, 22.246], [-0.231, 4.801, 23.825], [9.93, 9.834, 18.282], [-0.229, 8.792, 22.255], [1.232, 4.534, 19.269], [-0.187, 3.259, 19.995], [3.267, 4.801, 23.827], [5.02, 2.137, 22.734], [1.367, 10.091, 20.145], [3.618, 5.425, 19.189], [6.773, 10.054, 23.839], [8.805, 4.621, 19.57], [1.52, 2.136, 22.727], [6.972, 8.943, 20.256], [1.524, 8.763, 24.204], [8.52, 3.513, 24.199], [-0.234, 3.542, 22.242], [1.718, 6.431, 18.657], [5.007, 6.827, 18.711], [8.423, 6.385, 18.631], [8.45, 7.534, 20.597], [6.769, 3.546, 22.248], [6.771, 1.022, 22.449], [8.523, 8.764, 24.212], [5.047, 2.754, 20.47], [8.92, 8.815, 13.947], [6.769, 4.802, 23.832], [6.939, 3.648, 20.068], [3.026, 9.151, 20.242], [5.193, 7.582, 16.852], [8.526, 0.706, 24.26], [5.016, 1.312, 18.641], [1.558, 2.407, 20.637], [4.284, 0.112, 19.978], [5.129, 7.818, 20.497], [3.181, 8.001, 18.584], [3.28, 8.795, 22.253], [7.03, 7.963, 18.437], [8.522, 7.391, 22.74], [6.911, 7.711, 12.607], [-0.088, 6.301, 14.611], [10.453, 1.446, 12.934], [3.129, 8.462, 15.834], [5.688, 1.565, 13.872], [8.467, 3.401, 16.574], [7.924, 0.203, 16.851], [6.427, 5.407, 19.144], [6.276, 5.968, 14.926], [9.915, 2.214, 18.357], [9.53, 7.465, 10.316], [9.993, 10.32, 15.561], [2.386, 3.73, 15.983], [2.396, 4.976, 12.374]]}, "run_times": ["melt and quench of 2 cells with the learned potential PET-MAD, 64 runs (158 atoms): 2,030 to 7,822 s each on 4 vCPUs (AMD EPYC, Intel Xeon).", "r²SCAN relaxation, 126 runs (158 atoms): 132 to 1,208 s each on 16 vCPUs (AMD EPYC, Intel Xeon).", "HSE06 single point, 4 runs (158 atoms): 403 to 913 s each on 16 vCPUs (AMD EPYC, Intel Xeon)."]}